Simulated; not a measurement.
{"formula": "LaScO2S", "space_group": "P4mm", "property": "infrared spectrum", "method": {"name": "r²SCAN, from the harmonic vibrations at Γ and the Born charges", "program": "dft", "known_error": "In our tests of r²SCAN on 200 measured infrared and Raman lines of 41 crystals, half of the frequencies were within 1.6% and nine in ten within 7%, soft ones worst, but no intensity was compared with a measurement."}, "notes": ["By symmetry, the optical modes are B1, seen in Raman spectra alone; and 3A1 + 4E, seen in both Raman and infrared spectra.", "Only a few kinds of bond are examined in naming a mode's motion, so it may also stretch others.", "The lines are at their harmonic, transverse frequencies. Stability away from Γ wasn't calculated. Intensities are areas, averaged over directions and for a mole of the formula as it's written. A relative one has the largest as 100, and is null where symmetry forbids the line. Brackets give the direction of the field that is absorbed. Only the main shares of the kinetic energy are given.", "The remaining notes are on the crystal's structure and ground state.", "The gap in r²SCAN is typically 20 to 30% too narrow, by our tests."], "structure": {"cell": {"a": 3.963, "c": 5.85}, "sites": [["La", "1a", 0, 0, 0], ["Sc", "1b", 0.5, 0.5, 0.35], ["O", "2c", 0.5, 0, 0.2405], ["S", "1b", 0.5, 0.5, 0.7776]], "relaxed_in": "r²SCAN", "starting_structure": "a calculated one from the Alexandria database"}, "values": {"infrared_active_lines": 7, "strongest_line_cm-1": 336, "its_intensity_km_per_mol": 2496, "total_intensity_km_per_mol": 4538, "highest_polar_longitudinal_frequency_cm-1": 579, "lines": [{"frequency_cm-1": 175, "symmetry": "E (⊥ c)", "relative_intensity": 14, "raman_active": true, "kinetic_energy": "S 87%"}, {"frequency_cm-1": 179, "symmetry": "E (⊥ c)", "relative_intensity": 3, "raman_active": true, "kinetic_energy": "Sc 53%, La 32%"}, {"frequency_cm-1": 223, "symmetry": "A1 (∥ c)", "relative_intensity": 7, "raman_active": true, "kinetic_energy": "S 42%, La 40%"}, {"frequency_cm-1": 290, "symmetry": "B1", "relative_intensity": null, "raman_active": true, "kinetic_energy": "O 100%"}, {"frequency_cm-1": 328, "symmetry": "A1 (∥ c)", "relative_intensity": 21, "raman_active": true, "kinetic_energy": "Sc 62%, S 35%"}, {"frequency_cm-1": 336, "symmetry": "E (⊥ c)", "relative_intensity": 100, "raman_active": true, "kinetic_energy": "O 74%, Sc 25%", "motion": "stretches Sc–O"}, {"frequency_cm-1": 442, "symmetry": "A1 (∥ c)", "relative_intensity": 20, "raman_active": true, "kinetic_energy": "O 82%"}, {"frequency_cm-1": 490, "symmetry": "E (⊥ c)", "relative_intensity": 18, "raman_active": true, "kinetic_energy": "O 97%", "motion": "stretches Sc–O"}]}, "ground_state": {"method": "r²SCAN", "program": "dft", "energy_above_hull_meV_per_atom": 29, "magnetic_order": "none"}, "notes_on_the_results": {"notes": ["The Born charges, as means over directions and each element's atoms, are 3.92 for La, 3.79 for Sc, −2.71 for O and −2.30 for S. A line's dipole needn't follow from the mean Born charges, since their principal values run from −3.41 to −2.15 for O."]}, "run_times": {"this_property": ["r²SCAN DFPT Γ-point phonons, permittivity and Born charges with their ground state (5 atoms, 96 k-points, further k-points of its own for the field's response): 36 s on 4 vCPUs (Intel Xeon)."]}}